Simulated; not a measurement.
{"formula": "SrCa2MgRh", "space_group": "P4/mmm", "property": "Bader charges", "method": {"name": "r²SCAN, with Bader's analysis of the density", "program": "our DFT code", "known_error": "In our tests on over 100 crystals, our DFT code's and VASP's mean charges of an element differed by 0.01 e in the median, and by about 0.3 e at most, in perchlorates, where our DFT code's match a calculation with all the electrons."}, "notes": ["A Bader charge is not an oxidation state: in a salt it's usually smaller, and in an alloy it also counts how the atoms share the space.", "Our own script averages the atoms' charges, and gives any maximum of the density on a bond between two like atoms of a non-metal or metalloid to those atoms.", "Electrons between the atoms, as in an electride, count as an atom's unless the density has a maximum there."], "caution": "The crystal's structure or ground state is in some doubt; see the notes after the results.", "structure": {"cell": {"a": 5.494, "c": 5.32}, "sites": [["Sr", "1a", 0, 0, 0], ["Ca", "2e", 0, 0.5, 0.5], ["Mg", "1c", 0.5, 0.5, 0], ["Rh", "1d", 0.5, 0.5, 0.5]], "relaxed_in": "r²SCAN", "starting_structure": "a calculated one from the Alexandria database"}, "values": {"mean_charges_e": {"Sr": 0.99, "Ca": 1.12, "Mg": 0.83, "Rh": -3.82}, "mean_basin_volumes_Å3": {"Sr": 30.7, "Ca": 19.1, "Mg": 19.9, "Rh": 67.4}, "electrons_outside_the_atoms_per_formula_unit": 0.25}, "ground_state": {"method": "r²SCAN", "program": "our DFT code", "energy_above_hull_meV_per_atom": 84, "magnetic_order": "ferromagnetic"}, "notes_on_the_results": {"notes": ["The density has maxima away from the nuclei, whose 0.25 electrons per formula unit belong to no atom.", "The basins leave out 3% of the cell, where the density is under 0.001 electrons per bohr³ or belongs to no atom.", "The remaining notes are on the crystal's structure and ground state.", "DFT often gives a metal weak moments that the real one lacks, so this one's may not be real."]}, "run_times": {"this_property": ["Our DFT code, r²SCAN single point with Bader charges (5 atoms, 588 k-points, spin-polarised): 97 s on 4 vCPUs (Intel Xeon)."]}}